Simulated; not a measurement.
{"formula": "TaMnGe", "space_group": "P-62m", "property": "magnetic moments under pressure", "method": {"name": "r²SCAN, from cells of slightly less and more volume with the shape and atoms relaxed, at 0 K", "program": "dft", "known_error": "In our tests of r²SCAN on three strongly magnetic metals, the net moment's fall with pressure was within 12% of the measured one in two of them, but three times too small in YFe₂, and in 29 crystals whose d ln m/d ln V was 1 or more, another meta-GGA found no magnetic order in half, and typically differed by a factor of two in the rest."}, "notes": ["r²SCAN can give V, Cr or Mn moments that are too large, or that the real metal lacks, and may then make it far too soft. In one test, on ten metals in which a third or more of the atoms were of those elements and had at least 1 μB, three bulk moduli were 24 to 43% below the measured ones, and the rest within 18%.", "The values leave out spin–orbit coupling.", "The remaining notes are on the crystal's structure and ground state.", "A non-collinear magnetic order, of which none was calculated, may be lower.", "r²SCAN can give a metal moments that are too large, or that the real one lacks, and can choose the wrong order.", "r²SCAN's large moments on Mn made several metals' volumes over 5% too large in our tests."], "caution": "The crystal's structure or ground state is in some doubt; see the notes after the results.", "values": {"log_moment_slope_with_log_volume": 1.53, "hydrostatic_bulk_modulus_GPa": 161}, "structure": {"cell": {"a": 6.597, "c": 3.576}, "sites": [["Ta", "3f", 0.4116, 0, 0], ["Mn", "3g", 0.7469, 0, 0.5], ["Ge", "1a", 0, 0, 0], ["Ge", "2d", "1/3", "2/3", 0.5]], "relaxed_in": "r²SCAN", "starting_structure": "a calculated one from the Materials Project"}, "ground_state": {"method": "r²SCAN", "program": "dft", "energy_above_hull_meV_per_atom": 0, "magnetic_order": "ferrimagnetic", "kind_of_order_is_decided_in_this_method": false}, "notes_on_the_results": {"notes": ["With 2% less and more volume (steps of 0.02 in ln V), and the shape and atoms relaxed, in the same magnetic order, the pressure changes by +3.36 and −3.10 GPa, which is a bulk modulus of 161 GPa. Each 1% of volume changes a by 0.34% and c by 0.32%.", "The integral of the spin density's size, which is 1.18 μB per atom, changes by −3.16% when squeezed and by +2.95% when stretched, so d ln m/d ln V is 1.53. The net moment changes by −0.029 and +0.022 μB per formula unit.", "The remaining notes are on the crystal's structure and ground state.", "The magnetic order is undecided, since most of the net moment is that of Mn spins, alone or in chains or layers, on which the other spins' couplings largely cancel, and no order was obtained that differs only in that these alternate.", "In its magnetic order, a distortion shifts atoms by up to 0.02 Å, which is averaged out in the structure that is given."]}, "run_times": {"this_property": ["r²SCAN relaxation in a fixed cell, 6 runs (9 atoms, 720 k-points, spin-polarised): from 28 s (1 step) to 71 s (5 steps) on 16 vCPUs (AMD EPYC), summing to 4.9 min."]}}